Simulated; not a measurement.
{"formula": "Ba2Gd(CO3)2F3", "space_group": "Pbcn", "property": "refractive index and optical absorption", "method": {"name": "r²SCAN by independent particles, moved to HSE06's gap, without excitons, local fields, phonons or spin–orbit coupling", "program": "dft", "known_error": "We have no test on magnets, and in our tests on 54 other crystals with direct gaps over 1.2 eV, it missed the refractive index measured below the gap by 3% on average."}, "notes": ["In a magnet one shift for all transitions is crude, and those within an ion's own shell, which colour many such crystals, are missing. r²SCAN misplaces the f levels of Gd, so the transitions from or to them are unreliable.", "The onsets share the error of HSE06's gap. In our tests on 19 crystals other than halides to which it gave over 6 eV, HSE06 missed the measured gap, mostly an edge of absorption, by 0.65 eV on average, and was usually too narrow.", "Coordinates of k are in the reciprocal axes of the conventional cell.", "The remaining notes are on the crystal's structure and ground state.", "The gap in r²SCAN is typically 20 to 30% too narrow, by our tests.", "r²SCAN can choose the wrong magnetic order, or give one to a crystal that really has none."], "caution": "The crystal's structure or ground state is in some doubt; see the notes after the results.", "values": {"refractive_index_at_long_wavelengths": 1.62, "electronic_permittivity": 2.62, "refractive_index_at_589_nm": 1.63, "refractive_index_at_589_nm_by_polarisation": {"along a": 1.64, "along b": 1.6, "along c": 1.65}, "birefringence_at_long_wavelengths": 0.048, "birefringence_at_589_nm": 0.05, "abbe_number": 86, "onset_of_direct_absorption_at_1_per_μm_eV": 7.34, "onset_above_band_gap_eV": 0.04, "onset_of_direct_absorption_at_10_per_μm_eV": 9.35, "direct_absorption_at_589_nm_per_μm": 0, "efficiency_of_an_ideal_solar_cell_0.5_μm_thick_by_direct_absorption_percent": 0.0}, "structure": {"cell": {"a": 9.521, "b": 6.97, "c": 11.871}, "sites": [["Ba", "8d", 0.1201, 0.2393, 0.0712], ["Gd", "4c", 0, 0.7734, 0.25], ["C", "8d", 0.1944, 0.4791, 0.3219], ["O", "8d", 0.0888, 0.4803, 0.8861], ["O", "8d", 0.1897, 0.4585, 0.7191], ["O", "8d", 0.2025, 0.1181, 0.8583], ["F", "4c", 0, 0.1059, 0.25], ["F", "8d", 0.0956, 0.1493, 0.5756]], "relaxed_in": "r²SCAN", "starting_structure": "a measured one from the Crystallography Open Database"}, "ground_state": {"method": "r²SCAN", "program": "dft", "energy_above_hull_meV_per_atom": 0, "magnetic_order": "ferromagnetic", "kind_of_order_is_decided_in_this_method": false}, "notes_on_the_results": {"notes": ["Every transition is moved up by 2.44 eV, which makes the least direct gap 7.34 eV, as in HSE06. The band gap in HSE06 is 7.30 eV, and without phonons nothing is absorbed between the two.", "The transition across r²SCAN's least direct gap, at a point near k = (0.42, 0, 0), is weak: its Kane energy 2|p|²/m is 0.08 eV, as a mean over polarisations (0.10 along a, 0.11 along b and 0.04 along c). Several states lie at each end, and the Kane energy is summed over those at one end. The first transition at that point whose mean Kane energy is 1 eV or more lies 2.05 eV higher.", "The polarisations' onsets lie close together: their spread, from where one reaches 1 per μm to where all do, is 0.01 eV.", "Up to 14 eV, the mean ε₂, smoothed by 0.1 eV, has peaks of 3.5 at 10.2 eV and 2.8 at 12.5 eV.", "The remaining notes are on the crystal's structure and ground state.", "The magnetic order is undecided, since the lowest states are too close to rank with confidence."]}, "run_times": {"this_property": ["HSE06 single point with band energies (56 atoms, 8 k-points, bands at 7 k-points, spin-polarised): 1.9 min on 32 vCPUs (AMD EPYC).", "r²SCAN single point with independent-particle optics (56 atoms, 48 k-points, 24-point k-mesh for the optics, 476 bands, k·p interpolation between the k-points, spin-polarised): 3.1 min on 16 vCPUs (AMD EPYC).", "r²SCAN single point with independent-particle optics (56 atoms, 48 k-points, 1 k-point for the optics, 193 empty bands, spin-polarised): 2.2 min on 16 vCPUs (AMD EPYC).", "Together these used 2.4 vCPU-hours."]}}